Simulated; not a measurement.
{"formula": "Sr7Ir4O19", "space_group": "P-1", "property": "dielectric response", "method": {"name": "r²SCAN finite displacements for the vibrations and the Born charges, by forces and Berry phases, and HSE06 perturbation theory for the electronic permittivity, at 0 K, in its magnetic order", "program": "dft", "known_error": "In our tests of this method on magnetic insulators in which HSE06 gave a value, most of them with a U, the electronic permittivity was typically 5% from the measured one (12 crystals, whose mean errors reached 10%), and the static one typically 7% (15, many measured at room temperature, whose mean errors reached 21%), but no tested crystal had a moment on a 4d or 5d metal."}, "notes": ["Perturbation theory here doesn't take r²SCAN with spin, so the electronic permittivity is HSE06's, on the same structure.", "The indices and the reflectance, at normal incidence, hold well below the gap and above the vibrations, and the polarisability is by Clausius and Mossotti's relation. A single permittivity is a mean over directions, and the single index and the reflectance follow from the mean electronic permittivity. The principal indices are listed lowest first, and the birefringence is their spread.", "Tensors have x along a and y in the plane of a and b, and a Born tensor is that of the atom at its site's listed position, with a row for each direction of the field. An element's sites are numbered in the structure's order.", "The listed frequencies are harmonic, at Γ and transverse, with each degenerate set given once. Stability away from Γ wasn't calculated.", "The values leave out spin–orbit coupling.", "The remaining notes are on the crystal's structure and ground state.", "With spin–orbit coupling a gap in r²SCAN is usually too narrow, so it needn't be nearer the real one than the gap without.", "The magnetic orders were compared without spin–orbit coupling, which is strong on Ir, and can change which is lowest.", "r²SCAN can choose the wrong magnetic order, or give one to a crystal that really has none."], "caution": "Some of these results are doubtful; see the notes after them.", "values": {"static_permittivity": 20.7, "electronic_permittivity": 5.77, "ionic_permittivity": 14.9, "refractive_index": 2.4, "principal_refractive_indices": [2.331, 2.41, 2.464], "birefringence": 0.134, "reflectance_below_the_gap": 0.17, "electronic_polarisability_Å3_per_formula_unit": 57.5, "static_permittivity_tensor": [[23.3, 0.1, 1.5], [0.1, 19.6, 2.4], [1.5, 2.4, 19.2]], "electronic_permittivity_tensor": [[5.81, 0.07, 0.05], [0.07, 6.03, -0.13], [0.05, -0.13, 5.47]], "born_charges_e": [{"site": "Sr1", "mean": 2.46, "tensor": [[3.15, -0.29, 0.15], [-0.17, 1.67, 0.28], [-0.04, 0.26, 2.56]]}, {"site": "Sr2", "mean": 3.0, "tensor": [[3.05, 0, -0.15], [0.02, 3.13, -0.79], [0.01, -0.36, 2.83]]}, {"site": "Sr3", "mean": 2.78, "tensor": [[2.72, 0.12, 0.11], [0.04, 3.23, 0.01], [0.04, -0.14, 2.4]]}, {"site": "Sr4", "mean": 2.82, "tensor": [[2.48, 0.03, -0.04], [-0.03, 1.96, 0.49], [-0.02, 0.11, 4.02]]}, {"site": "Ir1", "mean": 6.04, "tensor": [[6.81, 0.1, -0.06], [-0.93, 5.8, 0.82], [-0.28, 0.71, 5.5]]}, {"site": "Ir2", "mean": 6.26, "tensor": [[6.88, -0.22, 0.1], [0.68, 5.77, -0.45], [0.12, -0.01, 6.13]]}, {"site": "O1", "mean": -2.66, "tensor": [[-1.49, 0.12, -0.34], [-0.11, -1.91, 1.32], [0.01, 1.39, -4.59]]}, {"site": "O2", "mean": -2.24, "tensor": [[-2.84, 0.66, 0.68], [0.63, -2.07, -0.4], [0.78, -0.47, -1.79]]}, {"site": "O3", "mean": -2.66, "tensor": [[-1.68, -0.03, 0.04], [0.08, -2.44, 1.55], [0.08, 1.12, -3.86]]}, {"site": "O4", "mean": -1.95, "tensor": [[-2.96, -0.75, -0.51], [-0.78, -1.43, -0.06], [-0.23, -0.17, -1.46]]}, {"site": "O5", "mean": -2.79, "tensor": [[-3.54, -1.88, -0.67], [-2.43, -3.44, -0.93], [-0.65, -0.73, -1.4]]}, {"site": "O6", "mean": -1.96, "tensor": [[-1.56, 0.11, -0.2], [0.09, -1.59, -0.17], [-0.08, 0.25, -2.73]]}, {"site": "O7", "mean": -2.92, "tensor": [[-3.75, 2.1, 0.92], [2.37, -3.52, -0.93], [0.68, -0.64, -1.49]]}, {"site": "O8", "mean": -1.78, "tensor": [[-2.46, 0.77, 0.31], [0.86, -1.45, -0.38], [0.21, -0.26, -1.44]]}, {"site": "O9", "mean": -2.28, "tensor": [[-1.37, -0.09, 0.3], [-0.2, -1.72, 0.9], [0.03, 0.46, -3.74]]}, {"site": "O10", "mean": -2.22, "tensor": [[-2.61, -0.82, -0.72], [-0.24, -2.11, -0.47], [-0.68, -0.69, -1.94]]}], "infrared_active_frequencies_cm-1": [48, 64, 75, 94, 97, 103, 104, 110, 116, 131, 142, 143, 150, 153, 163, 165, 180, 188, 211, 251, 260, 277, 290, 305, 313, 324, 326, 333, 356, 360, 380, 387, 394, 404, 421, 568, 608, 620, 631, 650, 664, 670, 684, 746, 761], "permittivity_that_each_adds": [0.64, 0.23, 0.62, 0.9, 0.76, 0.54, 0.19, 0.45, 0.42, 1.45, 0.82, 0.21, 0.44, 0.55, 0.75, 0.2, 0.07, 0.12, 0.02, 0.07, 0.02, 0.22, 0.19, 0.74, 0.11, 0.4, 0.69, 0.38, 0.02, 0.45, 0.03, 0.02, 0.1, 0.01, 0.08, 0.46, 0.22, 0.34, 0.33, 0.1, 0.27, 0.15, 0.08, 0.02, 0.05], "other_optical_frequencies_cm-1": [71, 78, 87, 91, 100, 105, 110, 123, 125, 130, 136, 140, 154, 157, 179, 182, 190, 226, 230, 267, 278, 300, 303, 314, 329, 338, 353, 358, 374, 384, 402, 408, 418, 579, 609, 626, 650, 662, 671, 730, 747, 755], "highest_polar_longitudinal_frequency_cm-1": 796}, "structure": {"cell": {"a": 5.528, "b": 7.363, "c": 10.489, "alpha": 97.71, "beta": 90.8, "gamma": 111.53}, "sites": [["Sr", "1a", 0, 0, 0], ["Sr", "2i", 0.087, 0.1628, 0.6634], ["Sr", "2i", 0.2887, 0.5845, 0.9095], ["Sr", "2i", 0.3593, 0.7116, 0.5433], ["Ir", "2i", 0.1695, 0.3376, 0.2801], ["Ir", "2i", 0.4698, 0.9328, 0.179], ["O", "1d", 0.5, 0, 0], ["O", "2i", 0.0072, 0.4964, 0.663], ["O", "2i", 0.1179, 0.2138, 0.4369], ["O", "2i", 0.1248, 0.7696, 0.1323], ["O", "2i", 0.1607, 0.8851, 0.7872], ["O", "2i", 0.1849, 0.397, 0.1108], ["O", "2i", 0.3755, 0.1695, 0.2162], ["O", "2i", 0.3975, 0.2619, 0.8739], ["O", "2i", 0.4524, 0.9084, 0.3546], ["O", "2i", 0.4909, 0.5245, 0.3465]], "relaxed_in": "r²SCAN", "starting_structure": "a guess, made by putting other elements into another crystal's structure, and relaxing or resizing it with learned potentials"}, "ground_state": {"method": "r²SCAN", "program": "dft", "energy_above_hull_meV_per_atom": 0, "magnetic_order": "antiferromagnetic"}, "notes_on_the_results": {"notes": ["Of the 14.9 that the ions add to the mean permittivity, 1.45 comes from the vibration at 131 cm⁻¹ (kinetic energy 52% Sr, 28% Ir and 20% O). The lowest vibration that adds 0.1 or more is at 48 cm⁻¹ (70% O and 21% Sr), and adds 0.64. The polar vibrations' mean frequency, weighted by what each adds and taken over inverse squares, is 121 cm⁻¹.", "The lowest optical vibration's kinetic energy is 70% O and 21% Sr, and the highest one's 100% O.", "Where the gap without exact exchange is narrow or closed, as it is here, HSE06's electronic permittivity can be far off.", "Whether it has a gap depends on its magnetic state, since it is a metal in at least one other that was tried.", "The structure's symmetry forbids piezoelectricity.", "For comparison, the crystal was relaxed again and calculated wholly in PBEsol, with a U of 2.5 eV on Ir. Its volume there is 1.8% smaller. Its gap on the k-mesh is then 0.59 eV. That gives a mean electronic permittivity of 11.52 and a static one of 27.4, with the lowest vibration at 50 cm⁻¹. That relaxation, and any run in PBEsol with phonons or Berry phases, count in this record's times, but not in its values.", "The remaining notes are on the crystal's structure and ground state.", "The crystal's relaxation began in space group C2/m with 30 atoms in the primitive cell, and didn't keep that symmetry.", "The ground state's band edges weren't searched for again with spin–orbit coupling, so its gap with that may be too wide.", "Without a U, the gap in r²SCAN of a compound with moments on an open d shell can be several times too narrow."]}, "run_times": {"this_property": ["r²SCAN finite-difference Γ-point phonons with their ground state (60 atoms, 60 k-points, spin-polarised): 4.1 h on 16 vCPUs (Intel Xeon).", "r²SCAN single point with Berry-phase polarisation, 91 runs (60 atoms, 80 k-points, spin-polarised): 2.0 to 9.4 min each on 16 vCPUs, summing to 8.2 h.", "HSE06 single point (60 atoms, 12 k-points, spin-polarised): 3.6 min on 16 vCPUs (Intel Xeon).", "HSE06 DFPT permittivity and Born charges with their ground state (60 atoms, 12 k-points, further k-points of its own for the field's response, spin-polarised): 87 min on 32 vCPUs (Intel Xeon).", "PBEsol+U single point, 2 runs (60 atoms, spin-polarised): 14 s (12 k-points) and 63 s (64 k-points) on 16 vCPUs (AMD EPYC).", "PBEsol+U relaxation (60 atoms, 36 k-points, spin-polarised, 7 steps): 1.8 min on 16 vCPUs (AMD EPYC).", "PBEsol+U single point with band energies, 2 runs (60 atoms, 64 k-points, spin-polarised): 2.2 min (bands at 67 k-points) and 3.0 min (bands at 113 k-points) on 16 vCPUs (AMD EPYC).", "PBEsol+U DFPT Γ-point phonons, permittivity and Born charges with their ground state (60 atoms, 64 k-points, further k-points of its own for the field's response, spin-polarised): 2.7 h on 16 vCPUs (Intel Xeon).", "Together these used 290 vCPU-hours."]}}